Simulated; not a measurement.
{"formula": "TiTa5Mo4", "space_group": "P4/mmm", "property": "relaxed structure and formation energy", "method": {"name": "r²SCAN", "program": "dft", "known_error": "On alloys and other crystals with few anions or none in our tests, it missed measured formation enthalpies by 0.05 eV per atom and volumes by 1.5% on average. Its competing phases and elements may have used any of our builds. Put on one zero, their energies agreed within 0.13 meV per atom in nine of ten, but about one magnetic run in fifty ended in another state."}, "notes": ["A learned potential took the relaxation's first steps, and DFT finished it. No distortion of lower symmetry was looked for, except any that an order of spins or orbitals brings, so the crystal may be unstable against one.", "The values with spin–orbit coupling rest on a further run, with no atom moved and the spins started along c. All the others leave it out.", "The hull is built from a list of measured and predicted phases of these elements, in the same method. Most of those were relaxed by a learned potential and then loosely by DFT, which in a few left the potential's cell as it was.", "In our tests the cohesive energies of 22 transition metals missed by 0.4 eV per atom on average, and a compound carries its elements' errors in proportion.", "The states at the Fermi level are averaged over about 0.1 eV.", "A label such as Ta1 counts that element's sites, in the structure's order.", "The formation energy is relative to ω-Ti (lower in r²SCAN than its usual form), bcc Ta and bcc Mo.", "Our list of phases has no other structure of this formula, so none was compared."], "caution": "Some of these results are doubtful; see the notes after them.", "values": {"formation_energy_eV_per_atom": -0.137, "energy_above_hull_meV_per_atom": 31, "cohesive_energy_eV_per_atom": 6.84, "band_gap_eV": 0.0, "states_at_fermi_level_per_eV_per_atom": 0.92, "unenhanced_sommerfeld_coefficient_mJ_per_K2_per_mol_of_atoms": 2.16, "density_g_per_cm3": 13.18, "volume_Å3_per_atom": 16.83, "magnetic_order": "antiferromagnetic", "kind_of_order_is_decided_in_this_method": false, "net_moment_μB_per_formula_unit": 0.0, "formation_energy_with_spin_orbit_eV_per_atom": -0.144, "band_gap_with_spin_orbit_eV": 0.0, "states_at_fermi_level_with_spin_orbit_per_eV_per_atom": 0.9, "dimensions_of_bonding": 3, "is_polar": false, "nearest_neighbours_Å": {"Ta–Mo": 2.74, "Ti–Ta": 2.87}, "neighbours": {"Ti": "8 Ta at 2.87 Å, 4 Ti at 3.22 Å and 2 Mo at 3.26 Å", "Ta1": "8 Mo at 2.79 Å and 6 Ta (2 at 3.20 and 4 at 3.22 Å)", "Ta2": "4 Mo at 2.74 Å, 4 Ti at 2.87 Å and 6 Ta (1 at 3.16, 4 at 3.22 and 1 at 3.47 Å)", "Ta3": "8 Mo (4 at 2.79 and 4 at 2.81 Å) and 6 Ta (1 at 3.16, 1 at 3.20 and 4 at 3.22 Å)", "Mo1": "8 Ta (4 at 2.74 and 4 at 2.81 Å), 5 Mo (4 at 3.22 and 1 at 3.24 Å) and 1 Ti at 3.26 Å", "Mo2": "8 Ta at 2.79 Å and 6 Mo (1 at 3.20, 4 at 3.22 and 1 at 3.24 Å)"}, "lowest_mixture_of_other_formulas": [{"formula": "Ta3Mo2", "space_group": "R-3m", "share_of_atoms": 0.5, "formation_energy_eV_per_atom": -0.177, "structure_is_from": "Alexandria"}, {"formula": "TaMo", "space_group": "Pm-3m", "share_of_atoms": 0.4, "formation_energy_eV_per_atom": -0.199, "structure_is_from": "OQMD"}, {"formula": "Ti", "share_of_atoms": 0.1}], "energy_above_that_mixture_meV_per_atom": 31}, "structure": {"cell": {"a": 3.224, "c": 16.192}, "sites": [["Ti", "1a", 0, 0, 0], ["Ta", "1d", 0.5, 0.5, 0.5], ["Ta", "2h", 0.5, 0.5, 0.1073], ["Ta", "2h", 0.5, 0.5, 0.3023], ["Mo", "2g", 0, 0, 0.2012], ["Mo", "2g", 0, 0, 0.4011]], "relaxed_in": "r²SCAN", "before_relaxation": {"source": "a calculated one from the Alexandria database", "space_group": "P4/mmm", "cell": {"a": 3.231, "c": 16.286}, "sites": [["Ti", "1a", 0, 0, 0], ["Ta", "1d", 0.5, 0.5, 0.5], ["Ta", "2h", 0.5, 0.5, 0.106], ["Ta", "2h", 0.5, 0.5, 0.3019], ["Mo", "2g", 0, 0, 0.2009], ["Mo", "2g", 0, 0, 0.4009]]}}, "notes_on_the_results": {"notes": ["The relaxed crystal is itself among the listed phases, one from Alexandria.", "The magnetic order is undecided, since the lowest states are too close to rank with confidence. DFT often gives a metal weak moments that the real one lacks, so this one's may not be real."]}, "run_times": {"relaxation_and_ground_state": ["The learned potential PET-MAD, first guess at the structure, which DFT may not use (10 atoms): 11 s on 4 vCPUs (Intel Xeon).", "r²SCAN single point, 14 runs (10 atoms): from 9 s (50 k-points, spin-polarised) to 32 s (256 k-points, spin-polarised, light settings) on 4 vCPUs, summing to 4.1 min.", "r²SCAN single point, 5 runs (20 atoms, spin-polarised): from 14 s (128 k-points, light settings) to 22 s (256 k-points) on 16 vCPUs (AMD EPYC), summing to 80 s.", "r²SCAN relaxation, 4 runs (10 atoms, 256 k-points, spin-polarised): from 9 s (2 steps) to 14 s (5 steps) on 16 vCPUs, summing to 46 s.", "r²SCAN single point with band energies (20 atoms, 256 k-points, bands at 91 k-points, spin-polarised): 67 s on 16 vCPUs (AMD EPYC).", "r²SCAN single point with density of states (20 atoms, 81 k-points, 648-point k-mesh for the density of states, spin-polarised): 33 s on 16 vCPUs (AMD EPYC).", "r²SCAN+SOC single point with density of states (20 atoms, 81 k-points, 648-point k-mesh for the density of states): 93 s on 16 vCPUs (AMD EPYC).", "Together these used 1.7 vCPU-hours."]}}